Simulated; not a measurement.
{"formula": "Ba5Ta4O15", "space_group": "P-3m1", "property": "relaxed structure and ground state", "method": {"name": "HSEsol", "program": "dft", "in_general": "The crystal is relaxed with density functional theory in a plane-wave PAW code, using HSEsol, a hybrid of PBEsol with a quarter of exact exchange at short range, with spin. DFT starts from a learned potential's guess (PET-MAD or PET-OMat) where that lies near the starting structure, and from the starting structure too where the guess goes far. A few collinear magnetic orders are tried wherever a moment survives, and the relaxation keeps the starting symmetry unless such an order lowers it. All this is at 0 K, for perfectly ordered crystals, without zero-point energy, spin–orbit coupling, a Hubbard U or long-range dispersion forces. Here r²SCAN relaxes each crystal first and searches its magnetic orders. HSEsol then relaxes it again on a coarser k-mesh, and its energy is corrected to the usual mesh by the change that r²SCAN shows between the two. In HSE06, where we tested it, that leaves an error of about 2 meV per atom in an insulator, and up to 20 in a metal. Where both functionals give a crystal no moments and a gap of over 0.15 eV, and r²SCAN shows that the coarser mesh displaces its structure, that is corrected in the same way.", "caveats": ["HSEsol keeps HSE06's screening length, which HSE06's authors chose partly by its agreement with 13 solids' measured band gaps, and this crystal may have been among them."]}, "structure": {"cell": {"a": 5.74, "c": 11.73}, "sites": [["Ba", "1a", 0, 0, 0], ["Ba", "2d", "1/3", "2/3", 0.2122], ["Ba", "2d", "1/3", "2/3", 0.5665], ["Ta", "2c", 0, 0, 0.3135], ["Ta", "2d", "1/3", "2/3", 0.8962], ["O", "3e", 0.5, 0, 0], ["O", "6i", 0.1641, 0.8359, 0.386], ["O", "6i", 0.1682, 0.8318, 0.8094]], "relaxed_in": "HSEsol", "starting_structure": "a measured one from the Crystallography Open Database", "before_relaxation": {"space_group": "P-3m1", "cell": {"a": 5.789, "c": 11.82}, "sites": [["Ba", "1a", 0, 0, 0], ["Ba", "2d", "1/3", "2/3", 0.2128], ["Ba", "2d", "1/3", "2/3", 0.5696], ["Ta", "2c", 0, 0, 0.3141], ["Ta", "2d", "1/3", "2/3", 0.8971], ["O", "3e", 0.5, 0, 0], ["O", "6i", 0.1641, 0.8359, 0.3841], ["O", "6i", 0.1679, 0.8321, 0.8078]]}}, "values": {"volume_Å3_per_atom": 13.95, "density_g_per_cm3": 8.19, "formation_energy_eV_per_atom": -3.214, "band_gap_eV": 4.55, "least_direct_gap_eV": 4.58, "magnetic_order": "none"}, "measured": ["Measured at 298 K: a = 5.789 Å and c = 11.820 Å (Hojamberdiev et al., Dalton Transactions, 2016; COD 7039792). The relaxed volume is 2.4% smaller. In the measured cell, the relaxed fractional coordinates put every atom within 0.04 Å of its measured place."], "notes_on_the_results": {"notes": ["Relaxed Ba₅Ta₄O₁₅: space group P-3m1, 24 atoms in the primitive cell, 13.95 Å³ per atom, 8.19 g/cm³", "Neighbours: Ba1 and Ba2 have 12 O at 2.64 to 2.99 Å [BaO₁₂ cuboctahedron]. Ba3 has 12 O (3 at 2.70, 6 at 2.92 and 3 at 3.29 Å) [BaO₁₂ anticuboctahedron]. Ta1 has 6 O (3 at 1.84 and 3 at 2.21 Å) [TaO₆ octahedron, uneven bonds, angles 82 to 100°]. Ta2 has 6 O (3 at 1.93 and 3 at 2.06 Å) [TaO₆ octahedron, angles 88 to 95°]. O1 has 2 Ta at 2.06 Å (180° apart) and 4 Ba (2 at 2.87 and 2 at 2.99 Å). O2 has 1 Ta at 1.84 Å and 4 Ba (1 at 2.64, 1 at 2.70 and 2 at 2.92 Å). O3 has 2 Ta at 1.93 and 2.21 Å (171° apart) and 4 Ba (1 at 2.79, 2 at 2.88 and 1 at 3.29 Å). The shortest Ba–Ta distance is 3.52 Å and Ba–Ba 3.66 Å.", "Formation energy: −3.214 eV per atom, from bcc Ba (space group Im-3m), bcc Ta (space group Im-3m) and O₂ molecules.", "Magnetism: no moments.", "r²SCAN had relaxed the crystal to 14.38 Å³ per atom.", "Band gap (HSEsol): 4.55 eV, indirect, from A to Γ. At their nearest, the two edges' k-points lie 0.27 Å⁻¹ apart. The least direct gap is 4.58 eV, at A. On this structure r²SCAN's gap is 3.69 eV, and its least direct gap is 3.71 eV."]}, "run_times": {"this_calculation": ["r²SCAN single point, 2 runs (24 atoms): 4 s (9 k-points) and 10 s (36 k-points, spin-polarised) on 4 vCPUs (AMD EPYC).", "r²SCAN single point, 2 runs (24 atoms, 196 k-points): 5 to 6 s each on 16 vCPUs (AMD EPYC).", "r²SCAN relaxation (24 atoms, 36 k-points, 5 steps): 6 s on 16 vCPUs (AMD EPYC).", "HSEsol relaxation (24 atoms, 9 k-points, 8 steps): 2.5 min on 16 vCPUs (AMD EPYC).", "r²SCAN single point with band energies (24 atoms, 36 k-points, bands at 46 k-points): 8 s on 16 vCPUs (AMD EPYC).", "r²SCAN single point with band energies (24 atoms, 36 k-points, bands at 9 k-points): 6 s on 4 vCPUs (AMD EPYC).", "HSEsol single point with band energies (24 atoms, 36 k-points, bands at 1 k-point): 41 s on 16 vCPUs (AMD EPYC).", "Together these used 59 vCPU-minutes."]}}